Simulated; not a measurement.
{"formula": "Pd6Au3Te", "space_group": "P2_1/m", "property": "relaxed structure and formation energy", "method": {"name": "r²SCAN", "program": "dft", "known_error": "On alloys and other crystals with few anions or none in our tests, it missed measured formation enthalpies by 0.05 eV per atom and volumes by 1.5% on average. Its competing phases and elements may have used any of our builds. Put on one zero, their energies agreed within 0.13 meV per atom in nine of ten, but about one magnetic run in fifty ended in another state."}, "notes": ["A learned potential took the relaxation's first steps, and DFT finished it. No distortion of lower symmetry was looked for, except any that an order of spins or orbitals brings, so the crystal may be unstable against one.", "The values with spin–orbit coupling rest on a further run, with no atom moved. All the others leave it out.", "The hull is built from a list of measured and predicted phases of these elements, in the same method. Most of those were relaxed by a learned potential and then loosely by DFT, which in a few left the potential's cell as it was.", "In our tests the cohesive energies of 22 transition metals missed by 0.4 eV per atom on average, and a compound carries its elements' errors in proportion.", "The states at the Fermi level are averaged over about 0.1 eV.", "A label such as Pd1 counts that element's sites, in the structure's order.", "The formation energy is relative to fcc Pd (ferromagnetic in r²SCAN, unlike the real metal; the moments lower that metal by about 10 meV per Pd atom), fcc Au and trigonal Te.", "Our list of phases has no other structure of this formula, so none was compared."], "structure": {"cell": {"a": 8.848, "b": 4.081, "c": 9.16, "beta": 93.87}, "sites": [["Pd", "2e", 0.0442, 0.25, 0.4011], ["Pd", "2e", 0.2546, 0.25, 0.0012], ["Pd", "2e", 0.3374, 0.25, 0.3104], ["Pd", "2e", 0.4531, 0.25, 0.5955], ["Pd", "2e", 0.636, 0.25, 0.1915], ["Pd", "2e", 0.864, 0.25, 0.7959], ["Au", "2e", 0.1577, 0.25, 0.6999], ["Au", "2e", 0.7517, 0.25, 0.4975], ["Au", "2e", 0.9455, 0.25, 0.1], ["Te", "2e", 0.5809, 0.25, 0.8609]], "relaxed_in": "r²SCAN", "before_relaxation": {"source": "a calculated one from the Alexandria database", "space_group": "P2_1/m", "cell": {"a": 8.901, "b": 4.137, "c": 9.207, "beta": 93.59}, "sites": [["Pd", "2e", 0.0452, 0.25, 0.4009], ["Pd", "2e", 0.2559, 0.25, 0.0009], ["Pd", "2e", 0.3391, 0.25, 0.3092], ["Pd", "2e", 0.4528, 0.25, 0.5963], ["Pd", "2e", 0.6363, 0.25, 0.1907], ["Pd", "2e", 0.8616, 0.25, 0.7963], ["Au", "2e", 0.157, 0.25, 0.7], ["Au", "2e", 0.7509, 0.25, 0.4975], ["Au", "2e", 0.9466, 0.25, 0.1002], ["Te", "2e", 0.5783, 0.25, 0.8638]]}}, "values": {"formation_energy_eV_per_atom": -0.174, "energy_above_hull_meV_per_atom": 3, "cohesive_energy_eV_per_atom": 3.89, "band_gap_eV": 0.0, "states_at_fermi_level_per_eV_per_atom": 0.4, "unenhanced_sommerfeld_coefficient_mJ_per_K2_per_mol_of_atoms": 0.95, "density_g_per_cm3": 13.66, "volume_Å3_per_atom": 16.5, "magnetic_order": "none", "formation_energy_with_spin_orbit_eV_per_atom": -0.173, "band_gap_with_spin_orbit_eV": 0.0, "states_at_fermi_level_with_spin_orbit_per_eV_per_atom": 0.41, "dimensions_of_bonding": 3, "is_polar": false, "nearest_neighbours_Å": {"Pd–Te": 2.61, "Pd–Pd": 2.74, "Pd–Au": 2.77}, "neighbours": {"Pd1": "5 Pd (1 at 2.78, 2 at 2.87 and 2 at 2.88 Å) and 7 Au at 2.79 to 2.85 Å [cuboctahedron]", "Pd2": "3 Te (2 at 2.76 and 1 at 3.24 Å), 4 Au (2 at 2.82, 1 at 2.83 and 1 at 2.94 Å) and 5 Pd (1 at 2.88, 2 at 2.91 and 2 at 3.00 Å)", "Pd3": "2 Te at 2.70 Å, 8 Pd at 2.74 to 2.92 Å and 2 Au at 2.84 Å", "Pd4": "1 Te at 2.61 Å, 7 Pd (1 at 2.74, 4 at 2.85 and 2 at 2.97 Å) and 4 Au (2 at 2.82, 1 at 2.84 and 1 at 2.85 Å)", "Pd5": "3 Te (2 at 2.82 and 1 at 3.03 Å), 4 Au (2 at 2.87 and 2 at 2.92 Å) and 5 Pd (2 at 2.91, 1 at 2.92 and 2 at 2.97 Å)", "Pd6": "1 Te at 2.61 Å, 5 Au at 2.77 to 2.84 Å and 6 Pd (2 at 2.84, 2 at 2.88 and 2 at 3.00 Å)", "Au1 and Au3": "8 Pd at 2.77 to 2.94 Å and 4 Au at 2.88 to 2.95 Å [cuboctahedron]", "Au2": "10 Pd at 2.79 to 2.92 Å and 2 Au at 2.88 Å [cuboctahedron]", "Te": "10 Pd at 2.61 to 3.24 Å"}, "lowest_mixture_of_other_formulas": [{"formula": "PdAu", "space_group": "I4_1/amd", "share_of_atoms": 0.6, "formation_energy_eV_per_atom": -0.111, "structure_is_from": "our own calculations"}, {"formula": "Pd5Te", "space_group": "C2/m", "share_of_atoms": 0.257, "formation_energy_eV_per_atom": -0.208, "structure_is_by_analogy": true}, {"formula": "Pd3Te2", "space_group": "R32", "share_of_atoms": 0.143, "formation_energy_eV_per_atom": -0.398, "structure_is_from": "OQMD"}], "energy_above_that_mixture_meV_per_atom": 3}, "notes_on_the_results": {"notes": ["Through their 3 Te, Pd2 and Pd5 each share a face with 1 Pd, edges with 5 Pd, and corners with 14 Pd (Pd–Te–Pd 66 to 170°). Through its 2 Te, Pd3 shares edges with 2 Pd, and corners with 14 Pd (Pd–Te–Pd 65 to 132°). Through their 1 Te, Pd4 and Pd6 each share corners with 9 Pd (Pd–Te–Pd 65 to 170°). That count leaves out Au.", "The relaxed crystal is itself among the listed phases, one from Alexandria.", "No lower state came from starting with parallel spins."]}, "run_times": {"relaxation_and_ground_state": ["The learned potential PET-MAD, first guess at the structure, which DFT may not use (20 atoms): 17 s on 4 vCPUs (AMD EPYC).", "r²SCAN single point, 5 runs (20 atoms): from 26 s (36 k-points, spin-polarised) to 62 s (256 k-points) on 4 vCPUs, summing to 3.3 min.", "r²SCAN relaxation (20 atoms, 108 k-points, 5 steps): 76 s on 4 vCPUs (AMD EPYC).", "r²SCAN relaxation (20 atoms, 256 k-points, 4 steps): 45 s on 16 vCPUs (AMD EPYC).", "r²SCAN single point with band energies (20 atoms, 150 k-points, bands at 210 k-points): 3.1 min on 4 vCPUs (Intel Xeon 6975P-C).", "r²SCAN single point with density of states (20 atoms, 72 k-points, 576-point k-mesh for the density of states): 1.7 min on 4 vCPUs (AMD EPYC).", "r²SCAN+SOC single point with density of states (20 atoms, 72 k-points, 576-point k-mesh for the density of states): 6 s on one H100 GPU.", "Together these used 51 vCPU-minutes and 6 s of an H100."]}}